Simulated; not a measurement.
{"formula": "NpZrS4", "space_group": "C2/m", "property": "Mössbauer parameters", "of": {"nucleus": "237Np"}, "method": {"name": "r²SCAN+rVV10", "program": "dft", "known_error": "In our tests its isomer shifts missed 6 measured ones by 6 mm/s on average, of a range of 92."}, "notes": ["The parameters are for atoms at rest. They are calculated with harder PAW data than usual. Velocities are for the γ ray of 59.54 keV. The coupling is eQVzz, for the ground level's tabulated quadrupole moment Q of +3886 mb (Stone, IAEA, INDC(NDS)-0833, 2021).", "The isomer shift is against NpAl₂, from the density at the nucleus by a straight line that is fitted to the measured shifts of 6 sites. So few sites, of which only one is in a metal, make the known error itself unsure. The one of Np(VI) was missed by 16 mm/s when it was left out of the fit. We haven't compared this nucleus's calculated couplings with measured ones.", "Spin–orbit coupling is left out, which can move the gradients at and beside Np. In our tests it moved some heavy elements' by next to nothing, and Bi's in Bi₂Se₃ by over half.", "The gradients are those of the magnetic state, whose order, uneven filling of the orbitals or slight distortion can give a site a gradient or an asymmetry that the structure's symmetry forbids.", "The remaining notes are on the crystal's structure and ground state.", "A partly filled 5f shell has several states in r²SCAN, and a calculation can end in one that is up to 0.1 eV per atom above the lowest, with another gap and another ranking of the magnetic orders.", "The ground state's moments on neptunium are the spins alone, without the orbital moments that spin–orbit coupling brings. The real moments on neptunium, and their order, may be quite different, or they may vanish.", "r²SCAN puts the filled 5f levels of neptunium too high and the empty ones too low, so the real gap may be much wider than r²SCAN's.", "r²SCAN+rVV10 can choose the wrong magnetic order, or give one to a crystal that really has none."], "values": {"sites": {"Np": {"isomer_shift_mm_per_s": -4, "quadrupole_coupling_mm_per_s": null}}}, "structure": {"cell": {"a": 11.887, "b": 3.858, "c": 6.707, "beta": 101.37}, "sites": [["Np", "2a", 0, 0, 0], ["Zr", "2d", 0, 0.5, 0.5], ["S", "4i", 0.1187, 0, 0.3848], ["S", "4i", 0.3786, 0, 0.1404]], "relaxed_in": "r²SCAN+rVV10", "starting_structure": "a calculated one from the Alexandria database"}, "ground_state": {"method": "r²SCAN+rVV10", "program": "dft", "energy_above_hull_meV_per_atom": 109, "magnetic_order": "antiferromagnetic"}, "notes_on_the_results": {"notes": ["At Np the calculation gives a quadrupole coupling eQVzz of +45.06 mm/s, from Vzz = +23.0 at 50° to its shortest bond (to S) and η = 0.27, with Vzz in 10²¹ V/m².", "No quadrupole coupling is given as a value, since the f shell may be partly filled, and this calculation can't be relied on for which of its orbitals are filled.", "No hyperfine field is given, since at Np it usually comes mostly from the 5f electrons' orbital moment, which needs spin–orbit coupling."]}, "run_times": {"this_property": ["r²SCAN+rVV10 single point with electric field gradients (12 atoms, 144 k-points, spin-polarised, 800 eV cutoff): 9.5 min on 16 vCPUs (Intel Xeon)."]}}